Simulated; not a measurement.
{"formula": "Na2Ga2Te3Se", "space_group": "C2", "property": "orbital make-up of the electronic states", "method": {"name": "r²SCAN+rVV10, with Löwdin's projections of the states", "program": "our DFT code", "known_error": "In our tests on 61 crystals, our DFT code and VASP agreed within 0.05 eV on a centre and 1 point on a share nine times in ten, but another choice of orbitals often changes a share by 10 to 60% of itself, and typically moves a centre by 0.1 eV, or by 0.3 for an early metal's d and 0.7 for a metal's p."}, "notes": ["Our DFT code projects the states on free atoms' orbitals, made orthogonal by Löwdin's method, and our own script averages over energy, so counts and shares are approximate.", "A shell's centre is the mean energy of the middle 80% of its filled states, over all its element's atoms, and its marks are the means around their 10% and 90% points. Its count includes its share of the bonds, so a formally empty shell has one too.", "Energies are from the valence-band top, and states are counted down to −17 eV. A shell may have gaps between its marks, so its centre is a mean and needn't be a level. Weight in a distant band can pull a mark far out, and the centre too.", "The shares of the highest filled and the lowest empty state are means over any states that are degenerate with them. Those within 0.3 eV can differ, since a flatter band nearby can outweigh that state.", "The rest of the states lies in shells that aren't named, such as most elements' outer s, or in no orbital, as between the atoms. Most metals' empty p shells aren't projected on, so their neighbours' counts and shares take in part of that weight.", "These states are calculated without spin–orbit coupling, which would split Se 4p and Te 5p.", "The remaining notes are on the crystal's structure and ground state.", "The gap in r²SCAN+rVV10 is typically 20 to 30% too narrow, by our tests.", "With spin–orbit coupling a gap in r²SCAN+rVV10 is usually too narrow, so it needn't be nearer the real one than the gap without."], "structure": {"cell": {"a": 11.927, "b": 7.109, "c": 6.978, "beta": 123.35}, "sites": [["Na", "4c", 0.1032, 0, 0.8426], ["Ga", "4c", 0.1216, 0.4724, 0.3802], ["Te", "2a", 0, 0.6686, 0], ["Te", "4c", 0.2488, 0.7243, 0.7019], ["Se", "2b", 0, 0.2904, 0.5]], "relaxed_in": "r²SCAN+rVV10", "starting_structure": "a calculated one from the Open Quantum Materials Database"}, "values": {"filled_shells": {"Ga 4s": {"electrons_per_atom": 1.1, "centre_eV": -6.85, "lower_mark_eV": -11.9, "upper_mark_eV": -4.3}, "Ga 4p": {"electrons_per_atom": 1.9, "centre_eV": null, "lower_mark_eV": null, "upper_mark_eV": -1.4}, "Te 5s": {"electrons_per_atom": 1.7, "centre_eV": -10.5, "lower_mark_eV": -11.2, "upper_mark_eV": -7.1}, "Te 5p": {"electrons_per_atom": 4.5, "centre_eV": -1.72, "lower_mark_eV": -4.4, "upper_mark_eV": -0.5}, "Se 4p": {"electrons_per_atom": 4.7, "centre_eV": -2.23, "lower_mark_eV": -5.0, "upper_mark_eV": -0.8}}, "shares_within_0.3_eV_of_the_valence_band_top_percent": {"Te 5p": 78, "Se 4p": 17, "Ga 4p": 2, "the rest": 2}, "shares_within_0.3_eV_of_the_conduction_band_bottom_percent": {"Te 5p": 33, "Ga 4s": 32, "Te 5s": 7, "Se 4p": 6, "Ga 4p": 4, "the rest": 19}, "shares_of_the_highest_filled_state_percent": {"Te 5p": 78, "Se 4p": 20, "Ga 4p": 1, "the rest": 1}, "shares_of_the_lowest_empty_state_percent": {"Ga 4s": 23, "Te 5s": 18, "Te 5p": 16, "Se 4p": 5, "the rest": 37}}, "ground_state": {"method": "r²SCAN+rVV10", "program": "our DFT code", "energy_above_hull_meV_per_atom": 20, "magnetic_order": "none"}, "notes_on_the_results": {"notes": ["Part of Ga 4p lies far down, among the s bands, which pull its lower mark down to −11.2 eV, and can pull its centre too, which comes out at −4.58 eV, so neither is given as a value."]}, "run_times": {"this_property": ["Our DFT code, r²SCAN+rVV10 single point with density of states (8 atoms, 5×5×5 k-mesh, 10×10×10 k-mesh for the density of states): 1.7 min on 16 vCPUs (Intel Xeon)."]}}